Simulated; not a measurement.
{"formula": "CoMnFe(PO4)3", "space_group": "Pm", "property": "orbital make-up of the electronic states", "method": {"name": "r²SCAN+U (U = 2.3 eV on Co, 1.7 eV on Mn and 2.5 eV on Fe), with Löwdin's projections of the states", "program": "our DFT code", "known_error": "In our tests on eleven compounds of Cr to Ni, VASP's U, which acts on other orbitals than our DFT code's, gave the d states 1 to 9 points more of the valence edge, in one made the lowest empty state another band's, and moved the d states' centre up by up to 0.4 eV and the anion's p down by up to 0.6 in the five where those were compared, while another choice of orbitals often changes a share by 10 to 60% of itself."}, "notes": ["Our DFT code projects the states on free atoms' orbitals, made orthogonal by Löwdin's method, and our own script averages over energy, so counts and shares are approximate.", "A shell's centre is the mean energy of the middle 80% of its filled states, over all its element's atoms, and its marks are the means around their 10% and 90% points. Its count includes its share of the bonds, so a formally empty shell has one too.", "What a shell has below the lowest energy that is counted, as in the 2s bands of N, O and F, is left out, so its count can be short.", "Energies are from the valence-band top, and states are counted down to −12 eV. A shell may have gaps between its marks, so its centre is a mean and needn't be a level. Weight in a distant band can pull a mark far out, and the centre too.", "The U lowers the filled states of the shell that it acts on and raises the empty ones, so these figures depend on its size.", "The shares of the highest filled and the lowest empty state are means over any states that are degenerate with them. Those within 0.3 eV can differ, since a flatter band nearby can outweigh that state.", "The rest of the states lies in shells that aren't named, such as most elements' outer s, or in no orbital, as between the atoms. Most metals' empty p shells aren't projected on, so their neighbours' counts and shares take in part of that weight.", "The remaining notes are on the crystal's structure and ground state.", "In our tests on oxides, the gap in r²SCAN with a U missed measured ones by 0.5 eV on average, and was about as often too wide as too narrow.", "r²SCAN+U can choose the wrong magnetic order, or give one to a crystal that really has none."], "caution": "The crystal's structure or ground state is in some doubt; see the notes after the results.", "structure": {"cell": {"a": 9.694, "b": 5.861, "c": 14.403, "beta": 90.25}, "sites": [["Co", "1a", 0.0017, 0, 0.0063], ["Co", "1a", 0.0028, 0, 0.673], ["Co", "1a", 0.0032, 0, 0.3412], ["Co", "1b", 0.0432, 0.5, 0.5071], ["Mn", "1a", 0.4921, 0, 0.7976], ["Mn", "1a", 0.4894, 0, 0.4656], ["Mn", "1b", 0.5573, 0.5, 0.632], ["Mn", "1b", 0.5566, 0.5, 0.3004], ["Fe", "1a", 0.5002, 0, 0.1381], ["Fe", "1b", 0.0452, 0.5, 0.1759], ["Fe", "1b", 0.0481, 0.5, 0.8424], ["Fe", "1b", 0.5531, 0.5, 0.9712], ["P", "1a", 0.1779, 0, 0.1924], ["P", "1a", 0.1784, 0, 0.5275], ["P", "1a", 0.1805, 0, 0.8583], ["P", "1a", 0.6795, 0, 0.6234], ["P", "1a", 0.6817, 0, 0.9562], ["P", "1a", 0.6805, 0, 0.2921], ["P", "1b", 0.367, 0.5, 0.4569], ["P", "1b", 0.3685, 0.5, 0.7883], ["P", "1b", 0.3706, 0.5, 0.1235], ["P", "1b", 0.8684, 0.5, 0.0291], ["P", "1b", 0.8659, 0.5, 0.3623], ["P", "1b", 0.8691, 0.5, 0.6941], ["O", "1a", 0.1517, 0, 0.0879], ["O", "1a", 0.1527, 0, 0.754], ["O", "1a", 0.151, 0, 0.4225], ["O", "1a", 0.3321, 0, 0.2101], ["O", "1a", 0.3346, 0, 0.5427], ["O", "1a", 0.3358, 0, 0.8752], ["O", "1a", 0.6518, 0, 0.3958], ["O", "1a", 0.6538, 0, 0.7278], ["O", "1a", 0.6578, 0, 0.0604], ["O", "1a", 0.8359, 0, 0.6085], ["O", "1a", 0.8354, 0, 0.2764], ["O", "1a", 0.8386, 0, 0.94], ["O", "1b", 0.2108, 0.5, 0.4417], ["O", "1b", 0.2141, 0.5, 0.7698], ["O", "1b", 0.2169, 0.5, 0.107], ["O", "1b", 0.3954, 0.5, 0.5611], ["O", "1b", 0.3946, 0.5, 0.8923], ["O", "1b", 0.3973, 0.5, 0.2283], ["O", "1b", 0.7099, 0.5, 0.3803], ["O", "1b", 0.7133, 0.5, 0.7091], ["O", "1b", 0.7149, 0.5, 0.0486], ["O", "1b", 0.8897, 0.5, 0.2587], ["O", "1b", 0.8942, 0.5, 0.9255], ["O", "1b", 0.8966, 0.5, 0.5897], ["O", "2c", 0.1052, 0.2044, 0.242], ["O", "2c", 0.1093, 0.2049, 0.5772], ["O", "2c", 0.1095, 0.2049, 0.9078], ["O", "2c", 0.4363, 0.2954, 0.4069], ["O", "2c", 0.4404, 0.2951, 0.7394], ["O", "2c", 0.4437, 0.2957, 0.0747], ["O", "2c", 0.6093, 0.2025, 0.241], ["O", "2c", 0.6103, 0.2045, 0.5734], ["O", "2c", 0.6122, 0.2068, 0.908], ["O", "2c", 0.9371, 0.295, 0.4124], ["O", "2c", 0.9389, 0.2958, 0.7444], ["O", "2c", 0.9416, 0.296, 0.079]], "relaxed_in": "r²SCAN+U (U = 2.3 eV on Co, 1.7 eV on Mn and 2.5 eV on Fe)", "starting_structure": "a calculated one from the Materials Project"}, "values": {"filled_shells": {"Co 3d": {"electrons_per_atom": 6.8, "centre_eV": -5.26, "lower_mark_eV": -7.7, "upper_mark_eV": -1.8}, "Mn 3d": {"electrons_per_atom": 4.9, "centre_eV": -3.55, "lower_mark_eV": -6.3, "upper_mark_eV": -1.0}, "Fe 3d": {"electrons_per_atom": 5.6, "centre_eV": -6.15, "lower_mark_eV": -7.9, "upper_mark_eV": -2.3}, "P 3p": {"electrons_per_atom": 1.0, "centre_eV": -5.68, "lower_mark_eV": -7.3, "upper_mark_eV": -2.9}, "O 2p": {"electrons_per_atom": 5.0, "centre_eV": -3.52, "lower_mark_eV": -7.2, "upper_mark_eV": -1.1}}, "shares_within_0.3_eV_of_the_valence_band_top_percent": {"O 2p": 62, "Mn 3d": 33, "Fe 3d": 1, "Co 3d": 1, "the rest": 3}, "shares_within_0.3_eV_of_the_conduction_band_bottom_percent": {"Co 3d": 79, "O 2p": 17, "Mn 3d": 2, "P 3p": 1, "the rest": 1}, "shares_of_the_highest_filled_state_percent": {"O 2p": 63, "Mn 3d": 32, "Fe 3d": 2, "Co 3d": 1, "the rest": 3}, "shares_of_the_lowest_empty_state_percent": {"Co 3d": 82, "O 2p": 15, "P 3p": 1, "the rest": 1}, "other_spins_edge_below_the_valence_band_top_eV": 0.02, "other_spins_edge_above_the_conduction_band_bottom_eV": 0.13, "top_and_bottom_have_opposite_spins": false}, "ground_state": {"method": "r²SCAN+U", "program": "our DFT code", "energy_above_hull_meV_per_atom": 30, "magnetic_order": "ferrimagnetic", "kind_of_order_is_decided_in_this_method": false}, "notes_on_the_results": {"notes": ["The remaining notes are on the crystal's structure and ground state.", "In rougher runs, whose k-points may differ, another magnetic order lies only 3.8 meV per Co or Mn or Fe atom above the one that is given, and has a gap in r²SCAN+U that is about 0.5 eV narrower.", "The electrons with a U may settle in several states, and this is the lowest that a search found in this cell."]}, "run_times": {"this_property": ["Our DFT code, r²SCAN+U single point with density of states (72 atoms, 45 k-points, 240-point k-mesh for the density of states, spin-polarised): 42 min on 16 vCPUs (Intel Xeon)."]}}